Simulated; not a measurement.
{"property": "how strain changes a point defect's energies", "host": "L1₂ Al3Sc", "formula": "Al3Sc", "defect": "Ga on a site of Al", "symbol": "Ga_Al", "method": "Plane-wave PAW DFT, in a supercell of 108 sites with 6×6×6 k-points, Methfessel–Paxton smearing of 0.2 eV and the defect's own symmetry, at 0 K and without vibrations, dispersion or spin–orbit coupling. It started on that site and was rattled and relaxed, and no other site was searched. PBEsol relaxed the atoms to 0.005 eV/Å without strain, and to 0.01 at each strain of the series. r²SCAN and RPBE each moved the atoms again, without strain. Each method has its own lattice and elastic constants, and its cutoff's middle is 390 eV in PBEsol, 450 eV in r²SCAN and 390 eV in RPBE. Each relaxed cell was searched for lower electronic states of that symmetry. A strained one starts from the unstrained structure and magnetic order, so another form may come lower under strain. Dipoles come from the stress less the perfect supercell's, averaged over the defect's own symmetry.", "known_error": "On about 4×4×4 k-points the main method (PBEsol, or RPBE in Fe, Co and Ni) missed 63 measured volumes of solutes and vacancies in elemental metals by just over 25% of their mean size on average, with every clear sign right, which narrowly fails a mark that was set beforehand. It was worst in iron and for both vacancies that were checked, whose contractions came out about twice the measured ones. No compound was checked. The series' departures from straight lines depend on the k-mesh, and are unsure.", "definitions": "Strain and stress are positive in tension. The conventional cell's a lies along x and its b in the plane of x and y, and tensors are listed as xx, yy, zz, yz, xz and xy. The elastic dipole is minus the formation energy's slope in the strain, with the atoms' chemical potentials fixed. The relaxation volume is that energy's slope in the pressure, where 1 Å³ is 6.24 meV/GPa. It's the crystal's change of volume at a fixed number of sites. An atom's listed neighbours are only its nearest, and may leave out bonds that are over about a tenth longer. Under biaxial strain the crystal is a film on the named plane with a free face, and under uniaxial stress a bar along the named direction with free sides, both by linear elasticity. Slopes are for the printed orientation under each equivalent plane or direction. The series takes at each sign the one that lowers the energy most, as if the defect could turn.", "notes": [], "host_crystal": {"space_group": "Pm-3m", "a_b_c_Å": {"PBEsol": [4.071, 4.071, 4.071], "r²SCAN": [4.086, 4.086, 4.086], "RPBE": [4.138, 4.138, 4.138]}, "volume_per_atom_Å3": {"PBEsol": 16.87, "r²SCAN": 17.06, "RPBE": 17.71}, "bulk_modulus_GPa": {"PBEsol": 92, "r²SCAN": 94, "RPBE": 83}, "elastic_constants_in_PBEsol_GPa": {"C11": 192, "C12": 42, "C44": 78}}, "structure_in_PBEsol": {"point_group_within_0.04_Å": "4/mmm", "in_words": "One Ga has 4 Sc at 2.86 Å and 8 Al at 2.89 Å, and lies on a site of Al, which in the perfect crystal has 12 neighbours at a mean 2.88 Å.", "nearest_atoms_Å": ["Ga 0.00 0.00 0.00", "Sc 0.00 -2.02 -2.02", "Sc 0.00 -2.02 2.02", "Sc 0.00 2.02 -2.02", "Sc 0.00 2.02 2.02", "Al 2.04 -2.04 0.00", "Al 2.04 0.00 -2.04", "Al 2.04 0.00 2.04", "Al -2.04 -2.04 0.00", "Al -2.04 0.00 -2.04", "Al 2.04 2.04 0.00", "Al -2.04 0.00 2.04", "Al -2.04 2.04 0.00"]}, "Bader_charges_and_volumes_in_PBEsol": "Ga -0.99 e and 21.2 Å³; the perfect host's Al -0.36 e and 18.4 Å³; the perfect host's Sc +1.09 e and 12.2 Å³", "elastic_dipole_eV": {"PBEsol": [-0.4, -0.6, -0.6, 0.0, 0.0, 0.0], "r²SCAN": [-0.3, -0.6, -0.6, 0.0, 0.0, 0.0], "RPBE": [0.1, -0.2, -0.2, 0.0, 0.0, 0.0]}, "relaxation_volume_Å3": {"PBEsol": -1.0, "r²SCAN": -0.8, "RPBE": -0.2}, "slopes_of_the_formation_energy": {"meV_per_%_of_biaxial_strain": {"(0 0 1), (0 1 0)": {"PBEsol": 8, "r²SCAN": 7, "RPBE": 1}, "(1 0 0)": {"PBEsol": 11, "r²SCAN": 10, "RPBE": 4}}, "meV_per_%_of_strain_under_uniaxial_stress": {"[1 0 0]": {"PBEsol": 2, "r²SCAN": 2, "RPBE": -1}, "[0 1 0], [0 0 1]": {"PBEsol": 4, "r²SCAN": 4, "RPBE": 2}}}, "agreement_of_the_methods": "Each of the defect's volumes and slopes has 3 methods. Of the 2 that aren't close to zero, they agree on every sign, and their range is a median 70% of the largest size.", "series_in_PBEsol": {"hydrostatic_pressure": {"volume_change_%": [-1.5, 0.0, 1.5], "pressure_GPa": [1.42, 0.0, -1.33], "defect": {"change_in_formation_energy_meV": [-9, 0, 8], "mean_distance_from_Ga_to_its_4_nearest_Sc_Å": [2.848, 2.862, 2.877]}}, "biaxial_strain_on_(0 0 1)_unless_another_is_named": {"strain_%": [-2.0, -1.0, 0.0, 1.0, 2.0], "stress_GPa": [-4.75, -2.26, 0.0, 2.05, 3.88], "volume_change_per_unit_strain": 1.56, "defect": {"plane": ["(1 0 0)", "(1 0 0)", null, "(0 0 1)", "(0 0 1)"], "change_in_formation_energy_meV": [-22, -11, 0, 7, 12], "mean_distance_from_Ga_to_its_4_nearest_Sc_Å": [2.805, 2.834, 2.862, 2.871, 2.876]}}, "uniaxial_stress_along_[1 0 0]_unless_another_is_named": {"strain_%": [-1.0, 0.0, 1.0], "stress_GPa": [-1.79, 0.0, 1.74], "volume_change_per_unit_strain": 0.64, "defect": {"direction": ["[0 1 0]", null, "[1 0 0]"], "change_in_formation_energy_meV": [-5, 0, 2], "mean_distance_from_Ga_to_its_4_nearest_Sc_Å": [2.851, 2.862, 2.857]}}}, "run_times": ["PBEsol relaxation, in the DFT code (108 atoms): 29 s on 32 vCPUs (Intel Xeon).", "PBEsol relaxation and search for lower states of the perfect supercell, in the DFT code (108 atoms): 32 s on 32 vCPUs (AMD EPYC).", "PBEsol relaxation and search for lower states, in the DFT code (108 atoms): 235 s on 32 vCPUs (Intel Xeon).", "PBEsol relaxations and searches for lower states under strain of the perfect supercell, in the DFT code, 5 runs (108 atoms): 64 to 221 s each on 32 vCPUs (AMD EPYC).", "PBEsol relaxations and searches for lower states under strain, in the DFT code, 3 runs (108 atoms): 396 to 896 s each on 32 vCPUs (AMD EPYC 9755, Intel Xeon).", "r²SCAN relaxation and search for lower states of the perfect supercell, in the DFT code (108 atoms): 53 s on 32 vCPUs (AMD EPYC).", "r²SCAN relaxation and search for lower states, in the DFT code (108 atoms): 746 s on 32 vCPUs (Intel Xeon).", "RPBE relaxation and search for lower states of the perfect supercell, in the DFT code (108 atoms): 46 s on 32 vCPUs (AMD EPYC).", "RPBE relaxation and search for lower states, in the DFT code (108 atoms): 161 s on 32 vCPUs (AMD EPYC 9755)."]}